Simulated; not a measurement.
{"formula": "SrMg2Bi2", "space_group": "P-3m1", "property": "phonon spectrum", "method": {"name": "harmonic phonons by finite displacements in r²SCAN+rVV10", "program": "The DFT code for the forces and phonopy 4.13 for the interpolation, with our own scripts for the force constants and sums", "known_error": "In our tests of r²SCAN on insulators without moments, the highest optical frequency at Γ, without any longitudinal shift, was typically 1.3% from the measured one (91 crystals) and the entropy at 298 K 1.2% (62), with nine in ten within about 6 and 4%, but one soft polar mode was 30% too low."}, "notes": ["The force constants are from frozen waves at 8 distinct wavevectors, on a superlattice that is at least 15 Å across.", "The LO–TO splitting is from Born charges and ε∞ found by perturbation theory with r²SCAN.", "The optical frequencies at Γ are without the shift of the longitudinal modes.", "The sums over the modes are given whether or not the crystal survives to each temperature, and leave out anharmonicity and thermal expansion.", "An instability between the calculated wavevectors could be missed, as could a weak one to a uniform strain.", "The Debye temperature is that of a Debye spectrum with the same mean frequency, and can lie far from the usual one, which rests on the sound waves.", "The dispersion's lines are in the reciprocal axes of the conventional cell, and run from Γ up to the wave that doubles the primitive cell. A point with * is interpolated, which is least sure for the lowest branches, and can make a real mode imaginary. At ζ = 0 the longitudinal modes have their shift for that direction.", "The vibrations are calculated without spin–orbit coupling, which can shift them with such heavy atoms.", "The remaining notes are on the crystal's structure and ground state.", "The ground state's two gaps alone don't show whether spin–orbit coupling has inverted the bands.", "Without spin–orbit coupling, the gap in r²SCAN+rVV10 of a compound of Pb, Bi or Po can be far wider than the real one, as it is in PbTe and Bi₂Te₃.", "With spin–orbit coupling a gap in r²SCAN+rVV10 is usually too narrow, unless the bands are inverted, so it needn't be nearer the real one than the gap without."], "values": {"has_imaginary_modes": false, "highest_frequency_cm-1": 266, "optical_frequencies_at_gamma_cm-1": [57, 57, 89, 98, 98, 114, 200, 200, 210, 219, 219, 235], "highest_longitudinal_frequency_at_gamma_cm-1": 247, "frequencies_at_zone_boundary_cm-1": {"A": [38, 38, 43, 43, 56, 75, 99, 99, 132, 201, 201, 213, 219, 219, 245], "L": [40, 44, 67, 70, 73, 91, 97, 103, 117, 183, 190, 192, 214, 239, 266], "M": [50, 55, 60, 64, 73, 88, 100, 106, 118, 182, 189, 194, 215, 239, 254]}, "dispersion_cm-1": {"(ζ, 0, 0)": {"ζ = 0": [0, 0, 0, 57, 57, 89, 98, 105, 114, 200, 210, 219, 219, 226, 235], "ζ = 1/8*": [20, 21, 36, 59, 62, 85, 98, 109, 113, 198, 203, 210, 218, 230, 238], "ζ = 1/4": [35, 40, 61, 64, 67, 79, 98, 108, 114, 190, 193, 198, 216, 237, 245], "ζ = 3/8*": [45, 55, 58, 64, 74, 83, 100, 106, 117, 182, 189, 194, 215, 239, 251], "ζ = 1/2": [50, 55, 60, 64, 73, 88, 100, 106, 118, 182, 189, 194, 215, 239, 254]}, "(ζ, ζ, 0)": {"ζ = 0": [0, 0, 0, 57, 57, 89, 98, 105, 114, 200, 210, 219, 219, 226, 235], "ζ = 1/6*": [39, 51, 64, 66, 67, 78, 100, 107, 114, 188, 191, 197, 217, 237, 242], "ζ = 1/4": [50, 59, 61, 74, 75, 86, 102, 104, 113, 184, 185, 189, 218, 238, 242], "ζ = 1/3*": [55, 57, 57, 80, 88, 88, 98, 108, 108, 183, 183, 185, 217, 239, 239], "ζ = 1/2": [50, 55, 60, 64, 73, 88, 100, 106, 118, 182, 189, 194, 215, 239, 254]}, "(0, 0, ζ)": {"ζ = 0": [0, 0, 0, 57, 57, 89, 98, 98, 138, 200, 200, 210, 219, 219, 247], "ζ = 1/8*": [11, 11, 18, 56, 56, 88, 98, 98, 137, 200, 200, 210, 219, 219, 246], "ζ = 1/4*": [22, 22, 34, 53, 53, 84, 99, 99, 135, 201, 201, 211, 219, 219, 246], "ζ = 3/8*": [32, 32, 48, 48, 49, 79, 99, 99, 133, 201, 201, 213, 219, 219, 245], "ζ = 1/2": [38, 38, 43, 43, 56, 75, 99, 99, 132, 201, 201, 213, 219, 219, 245]}}, "density_of_states": {"bin_width_cm-1": 20, "percent_of_modes": [0, 3, 15, 15, 9, 16, 0, 0, 0, 18, 9, 6, 7, 0]}, "mean_frequency_cm-1": 131, "mean_frequency_by_element_cm-1": {"Sr": 98, "Mg": 203, "Bi": 75}, "debye_temperature_of_the_mean_frequency_K": 251, "widest_gap_cm-1": 44, "branch_groups": [{"branches": 6, "range_cm-1": [0, 91], "kinetic_energy_percent": {"Bi": 83, "Sr": 12}}, {"branches": 3, "range_cm-1": [97, 138], "kinetic_energy_percent": {"Sr": 75, "Bi": 22}}, {"branches": 6, "range_cm-1": [182, 266], "kinetic_energy_percent": {"Mg": 94}}], "zero_point_energy_meV_per_atom": 24.3, "vibrational_free_energy_meV_per_atom": {"50 K": 23, "100 K": 17, "200 K": -9, "298 K": -47, "600 K": -205, "1000 K": -474}, "vibrational_entropy_J_per_K_mol_atoms": {"50 K": 7.1, "100 K": 17.3, "200 K": 31.7, "298 K": 41.1, "600 K": 58.1, "1000 K": 70.8}, "isochoric_heat_capacity_J_per_K_mol_atoms": {"50 K": 11.0, "100 K": 18.3, "200 K": 22.8, "298 K": 23.9, "600 K": 24.7, "1000 K": 24.8}, "isochoric_specific_heat_at_298_K_J_per_g_K": 0.216, "mean_on_site_force_constant_N_per_m": {"Sr": 53, "Mg": 62, "Bi": 87}, "rms_displacement_along_one_axis_at_298_K_Å": {"Sr": 0.113, "Mg": 0.117, "Bi": 0.102}, "rms_displacement_along_one_axis_at_0_K_Å": {"Sr": 0.047, "Mg": 0.062, "Bi": 0.036}, "rms_displacement_by_axis_at_298_K_Å": {"Sr": {"c": 0.111, "perpendicular to c": 0.113}, "Mg": {"c": 0.116, "perpendicular to c": 0.118}, "Bi": {"c": 0.102, "perpendicular to c": 0.101}}}, "structure": {"cell": {"a": 4.798, "c": 7.936}, "sites": [["Sr", "1a", 0, 0, 0], ["Mg", "2d", "1/3", "2/3", 0.3742], ["Bi", "2d", "1/3", "2/3", 0.7467]], "relaxed_in": "r²SCAN+rVV10", "starting_structure": "a calculated one from the Materials Project"}, "ground_state": {"method": "r²SCAN+rVV10", "program": "dft", "energy_above_hull_meV_per_atom": 0, "magnetic_order": "none"}, "notes_on_the_results": {"notes": ["The zone's boundary is listed only where a wave doubles the cell. The softest mode there has 75% of its kinetic energy on Bi and 20% on Sr, and moves the atoms mostly perpendicular to c. Sr moves furthest."]}, "run_times": {"this_property": ["r²SCAN+rVV10 single point, 7 runs (5 atoms, 192 k-points): 10 to 25 s each on 4 vCPUs (AMD EPYC), summing to 2.2 min.", "r²SCAN+rVV10 single point, 34 runs: from 10 s (10 atoms, 96 k-points) to 45 s (20 atoms, 48 k-points) on 16 vCPUs (AMD EPYC), summing to 12 min.", "r²SCAN DFPT permittivity and Born charges with their ground state (5 atoms, 196 k-points, 847-point k-mesh for the density and further k-points of its own for the field's response): 39 s on 16 vCPUs (AMD EPYC).", "phonopy, phonon spectrum and thermal properties from given force constants (5 atoms): 2 s on 4 vCPUs (Intel Xeon).", "phonopy, phonon density of states from given force constants (5 atoms): 2 s on 4 vCPUs (Intel Xeon).", "phonopy, phonon dispersion from given force constants (5 atoms): 2 s on 4 vCPUs (Intel Xeon).", "Together these used 3.5 vCPU-hours."]}}